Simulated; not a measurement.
{"film": "amorphous Ga–Zn oxide (Ga:Zn = 1:1)", "defect": "one added H", "method": "Plane-wave PAW DFT in VASP 6.6.1, with the potentials In_d, Ga_d_GW, Zn, O and H, at 450 eV, in a periodic amorphous cell of about 72 metal atoms, made self-consistent at the one k-point (¼, ¼, ¼). Each run begins with a rough one in PBEsol, which in a charged cell gives a BRMIX warning, as it starts from neutral atoms. Every run is a single point at a structure that r²SCAN relaxed in our DFT code, in a cell that a learned potential had quenched. A defect's structure is a minimum from a search about one site. It needn't be the lowest there, nor its charge the stable one. The cell has one defect for about 100 O, and a uniform background cancels any charge. Its O are matched to the perfect film's by the least movement, which also names any vacant site, and a distance from the defect is from the nearest of that site and its H. r²SCAN and LAK are meta-GGAs, and HSE06 is a screened hybrid. A quadrupole coupling, as NMR sees it, is C_Q = eQV_zz/h, where V_zz is the largest principal value in size of the electric field gradient at the nucleus, with the atoms at rest and no spin. η is that tensor's asymmetry, from 0 to 1, and near 1 the sign of C_Q means little. Q is 2.85783 for ²H, −25.58 for ¹⁷O, 772 for ¹¹⁵In, 107 for ⁷¹Ga and 122 for ⁶⁷Zn, in mb (Pyykkö, Mol. Phys. 116, 1328, 2018), the last good to 8%. The cores are frozen, so their polarisation is left out. The atoms described are any H, any hydroxyl's O, the nearest metal to any H on metal and, where electrons are trapped, the nearby metal or pair of metals whose spheres gain most s electrons in r²SCAN. Beside an H, those must also match the metals that hold the electrons in our DFT code. If that leaves no O or no metal, the most changed one is added, which is that within 4 Å whose 1s level the defect moves most, up or down. In, Ga and Zn count as bonded to O within 2.65, 2.35 and 2.5 Å, and to H within 2.45, 2.2 and 2.25, and H to O within 1.3.", "film's_making": "The film is modelled by 8 cubic, periodic and stoichiometric cells of 162 atoms, with no surface and no hydrogen of their own. A learned potential cooled each from a melt, at 10 K/ps from 1,900 to 700 K, at no pressure. r²SCAN relaxed the cells to zero pressure, though a cube keeps a shear stress of about 1 GPa, and aged them: it put a vacancy (neutral, and +2) or a proton at each O, or a hydride beside each metal atom, relaxed, undid that and relaxed again, and kept any form that was over 0.04 eV lower with no O–O or metal–metal bond. A wider search can still find lower ones. A sputtered or ALD film isn't made so, and its structure may differ.", "known_errors": "Against PySCF's r²SCAN with all electrons in 11 small molecules, the gradients at In, Ga and Zn were on average 10 to 12% too small with the usual potentials, and 2 to 4% with semicore ones, which free the next s and p shells. With either they were about 4% too small at O, and 3% too large at H. In four cells of amorphous InGaZnO₄, semicore potentials raised In's by 10%, Ga's by 9% and Zn's by 4%. No value here is corrected for that. In five defects' cells with the usual potentials, a cutoff of 600 eV or four k-points moved an element's in r²SCAN by under 1% on average. No larger cell was tried, and no second code has repeated a film.", "lab_check": "Against seven measured couplings of Zn, Ga and O in crystalline oxides and hydroxides, r²SCAN's median miss was 20%, which misses our bar of 15%, LAK's 20% and HSE06's 18%. r²SCAN's were 20 to 26% too small at three Ga, 43% at the one Zn, and up to 17% too large at three O. With semicore potentials, which we tried afterwards, its median miss was 18%. We found none at In or H, or in a film.", "series": "Quadrupole couplings: added H atoms in amorphous Ga–Zn oxide (Ga:Zn = 1:1)", "cell": {"name": "cell 1, site 138", "atoms_with_no_defect": "Ga36 Zn36 O90", "side_Å": 12.61, "film's_density_g/cm³": 5.17}, "charge": "−1", "hydrogen_is": "a hydroxyl", "atoms_within_4_Å_of_the_defect_or_described_below,_by_their_numbers_in_this_cell,_xyz_in_Å": "H 162: 0.00 0.00 0.00; O 87: 0.22 -0.19 -0.95; O 100: -0.70 -0.42 1.48; Zn 70: -1.17 1.15 -1.57; Ga 23: 1.60 -1.40 -0.82; O 129: -0.29 2.37 -0.36; Ga 13: -0.83 -2.14 1.04; O 138: 0.80 -2.80 0.18; O 76: -2.82 0.42 -0.84; O 123: 2.98 -0.87 0.22; Ga 21: -0.40 0.11 3.20; O 117: -1.89 -2.62 -0.33; Zn 53: -0.52 2.87 1.50; Ga 16: 1.09 3.01 -1.31; O 91: 0.32 1.80 2.98; Ga 18: -3.04 -1.42 -1.10; O 109: 2.54 2.25 1.16; Zn 56: -3.25 1.41 0.71; Ga 27: 3.53 0.66 1.05; O 126: 1.98 -2.21 -2.40; O 94: 2.55 2.14 -2.08; Zn 63: -0.19 -3.75 -1.25; Ga 14: 0.74 -2.08 -3.80; Zn 42: -0.13 0.05 -4.20", "about_this_form": ["In r²SCAN this form's highest filled level lies over the conduction edge or within 0.3 eV of it, so in a larger cell the band may take its electrons.", "Its H is bonded as at charge +1, and metals nearby trap the two further electrons. Except in Ga-rich films with no In, such forms nearly always lie over their site's form at +1 in HSE06, even with the Fermi level at the conduction edge.", "The film doesn't go back once this defect is undone, so its changes include a lasting rearrangement."], "nuclei": [{"nucleus": "²H of atom 162", "is": "a hydroxyl's H", "neighbours_(and_how_many_O_each_metal_has)": "nearest O at 0.997 and 1.69 Å; its O has Ga at 1.83 Å (4 O), Zn at 2.03 Å (4 O)", "C_Q_MHz": {"r²SCAN": 0.199, "LAK": 0.196, "HSE06": 0.2}, "η": {"r²SCAN": 0.17, "LAK": 0.17, "HSE06": 0.17}}, {"nucleus": "¹⁷O of atom 87", "is": "a hydroxyl's O", "neighbours_(and_how_many_O_each_metal_has)": "Ga at 1.83 Å (4 O), Zn at 2.03 Å (4 O); H at 0.997 Å", "from_the_defect_Å": 1.0, "in_the_perfect_film": "Ga at 1.81 Å (4 O), Zn at 1.89 Å (4 O), Zn at 1.95 Å (4 O)", "moved_from_there_Å": 0.63, "in_the_perfect_film_in_r²SCAN": {"C_Q_MHz": -4.6, "η": 0.99}, "C_Q_MHz": {"r²SCAN": 6.8, "LAK": 6.6, "HSE06": 6.96}, "η": {"r²SCAN": 0.39, "LAK": 0.48, "HSE06": 0.38}}, {"nucleus": "⁷¹Ga of atom 14", "is": "a metal with a share of the trapped electrons", "neighbours": "O at 1.88, 1.90 and 1.98 Å; nearest metal Zn at 2.33 Å", "from_the_defect_Å": 4.4, "in_the_perfect_film": "O at 1.85, 1.87, 1.90 and 1.94 Å; nearest metal Zn at 2.83 Å", "moved_from_there_Å": 0.44, "s_electrons_gained_in_r²SCAN": 0.15, "in_the_perfect_film_in_r²SCAN": {"C_Q_MHz": 20.2, "η": 0.58}, "C_Q_MHz": {"r²SCAN": -21.1, "LAK": -22.3, "HSE06": -22.8}, "η": {"r²SCAN": 0.21, "LAK": 0.19, "HSE06": 0.18}}, {"nucleus": "⁶⁷Zn of atom 42", "is": "a metal with a share of the trapped electrons", "neighbours": "O at 1.98, 2.00 and 2.00 Å; nearest metal Ga at 2.33 Å", "from_the_defect_Å": 4.2, "in_the_perfect_film": "O at 1.89, 1.89, 1.95 and 2.46 Å; nearest metal Zn at 3.10 Å", "moved_from_there_Å": 1.29, "s_electrons_gained_in_r²SCAN": 0.1, "in_the_perfect_film_in_r²SCAN": {"C_Q_MHz": 43.3, "η": 0.15}, "C_Q_MHz": {"r²SCAN": -13.2, "LAK": -14.1, "HSE06": -15.4}, "η": {"r²SCAN": 0.76, "LAK": 0.74, "HSE06": 0.66}}], "other_atoms_within_4_Å": {"columns": "the atom (and its neighbours), its distance from the defect in Å, C_Q in MHz in the perfect film in r²SCAN, the same here in r²SCAN, LAK and HSE06, and η here in r²SCAN", "rows": ["O 100 (Ga2, was Ga2Zn) 1.69 4.98 -3.95 -3.63 -4.19 0.91", "Zn 70 (4 O) 2.27 -18.1 -21.8 -22.1 -22.7 0.51", "Ga 23 (4 O) 2.27 -19.9 13.0 13.1 13.8 0.68", "O 129 (GaZn2) 2.41 -4.92 5.99 5.56 6.14 0.08", "Ga 13 (4 O) 2.52 24.6 29.2 29.3 30.3 0.46", "O 138 (Ga2Zn2) 2.91 -2.71 -1.52 -1.39 -1.62 0.21", "O 76 (GaZn2) 2.97 -4.22 -3.95 -3.80 -4.08 0.97", "O 123 (Ga2Zn) 3.12 6.08 5.66 5.29 5.86 0.81", "Ga 21 (4 O) 3.22 -18.3 9.8 9.6 10.1 0.29", "O 117 (Ga2Zn) 3.25 4.68 4.66 4.27 4.84 0.69", "Zn 53 (4 O) 3.28 6.4 -4.0 -4.1 -4.0 0.87", "Ga 16 (4 O) 3.46 -22.6 -21.0 -21.0 -22.1 0.47", "O 91 (Ga2Zn) 3.49 5.18 4.95 4.58 5.14 0.41", "Ga 18 (4 O) 3.53 11.9 -14.1 -14.0 -14.6 0.31", "O 109 (Ga2Zn) 3.58 3.98 3.49 3.26 3.62 0.39", "Zn 56 (4 O) 3.61 30.2 -39.1 -39.4 -41.2 0.94", "Ga 27 (4 O) 3.74 20.5 21.1 20.9 21.8 0.34", "O 126 (Ga2Zn) 3.82 -5.19 4.18 3.85 4.43 0.82", "O 94 (Ga2Zn) 3.92 -4.95 -4.87 -4.62 -5.05 0.96", "Zn 63 (4 O) 3.96 26.1 33.9 34.6 34.5 0.51"]}, "run_times": ["r²SCAN ground state, with core levels and field gradients, in VASP, 2 runs (162 to 163 atoms): 666 to 800 s each on 16 vCPUs (AMD EPYC).", "LAK ground state, with core levels and field gradients, in VASP (163 atoms): 500 s on 16 vCPUs (AMD EPYC).", "HSE06 ground state, with core levels and field gradients, in VASP (163 atoms): 3,059 s on 16 vCPUs (AMD EPYC)."]}